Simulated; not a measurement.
{"formula": "Ag2CrO5", "space_group": "C2/c", "property": "Bader charges", "method": {"name": "r²SCAN, with Bader's analysis of the density", "program": "our DFT code", "known_error": "In our tests on over 100 crystals, our DFT code's and VASP's mean charges of an element differed by 0.01 e in the median, and by about 0.3 e at most, in perchlorates, where our DFT code's match a calculation with all the electrons."}, "notes": ["Sites are numbered by element in the order of the structure's list, and are given only where an element's atoms differ by 0.05 e or more.", "A Bader charge is not an oxidation state: in a salt it's usually smaller, and in an alloy it also counts how the atoms share the space.", "Our own script averages the atoms' charges, and gives any maximum of the density on a bond between two like atoms of a non-metal or metalloid to those atoms.", "The remaining notes are on the crystal's structure and ground state.", "Where the moments lie on non-metals, the gap in r²SCAN can be far narrower than a hybrid functional's.", "r²SCAN can choose the wrong magnetic order, or give one to a crystal that really has none."], "structure": {"cell": {"a": 13.859, "b": 7.403, "c": 10.122, "beta": 120.09}, "sites": [["Ag", "8f", 0.0359, 0.2225, 0.4854], ["Ag", "8f", 0.1374, 0.0742, 0.8319], ["Cr", "8f", 0.17, 0.4455, 0.3025], ["O", "8f", 0.009, 0.0521, 0.8808], ["O", "8f", 0.0713, 0.4529, 0.6514], ["O", "8f", 0.1181, 0.274, 0.35], ["O", "8f", 0.226, 0.411, 0.9456], ["O", "8f", 0.2328, 0.1357, 0.7307]], "relaxed_in": "r²SCAN", "starting_structure": "a calculated one from the Alexandria database"}, "values": {"mean_charges_e": {"Ag": 1.07, "Cr": 2.18, "O": -0.87}, "charges_of_unlike_sites_e": {"Ag1": 1.0, "Ag2": 1.15, "O1": -0.78, "O2": -0.87, "O3": -0.91, "O4": -0.87, "O5": -0.91}, "mean_basin_volumes_Å3": {"Ag": 16.6, "Cr": 7.2, "O": 14.4}}, "ground_state": {"method": "r²SCAN", "program": "our DFT code", "energy_above_hull_meV_per_atom": 82, "magnetic_order": "antiferromagnetic"}, "run_times": {"this_property": ["Our DFT code, r²SCAN single point with Bader charges (32 atoms, 100 k-points, spin-polarised): 3.0 min on 16 vCPUs (Intel Xeon)."]}}